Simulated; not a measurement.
{"formula": "Dy3CuGeS7", "space_group": "P6_3", "property": "large polarons", "method": {"name": "r²SCAN, by Fröhlich's model and Feynman's solution of it, from the band masses, the Born charges and the vibrations at Γ", "program": "our DFT code", "known_error": "In our tests on six simple semiconductors and halides, the electrons' coupling lay within 20% of the value that follows from measurements in five (listed by Devreese, arXiv:cond-mat/0004497) and was half of it in CuCl (whose measured phonon we took from memory), and holes, edges of d or f bands and compounds of Pb, Bi or Po weren't tested; none of those tests used our PAW files with 4f in the core."}, "notes": ["With 4f held in the core, the band edges are those of the other electrons, and the real crystal may have a 4f level between them.", "Masses are in electron masses, at the polar phonons' energy from each band edge, and α is the Fröhlich coupling. The model leaves out short-range forces, which can trap a carrier whatever its α.", "Here k is in the reciprocal vectors of the cell that is given.", "The remaining notes are on the crystal's structure and ground state.", "Dy is calculated as trivalent, with its 4f electrons held in the core, so their moment and levels are left out. Its PAW file is pslibrary's, regenerated with an added f projector that was set by agreement with VASP.", "r²SCAN puts Cu's and Ag's filled d levels too high, so such a compound's gap is typically 0.6 to 1.1 eV too narrow, and can close."], "structure": {"cell": {"a": 9.822, "c": 5.837}, "sites": [["Dy", "6c", 0.1357, 0.3582, 0], ["Cu", "2a", 0, 0, 0.0665], ["Ge", "2b", "1/3", "2/3", 0.4181], ["S", "2b", "1/3", "2/3", 0.7933], ["S", "6c", 0.1013, 0.2586, 0.5451], ["S", "6c", 0.0982, 0.577, 0.2587]], "relaxed_in": "r²SCAN", "starting_structure": "a calculated one from the Materials Project"}, "values": {"electron_frohlich_coupling": 1.35, "electron_polaron_binding_meV": 43, "electron_polaron_mass_m_e": 0.91, "hole_frohlich_coupling": 1.67, "hole_polaron_binding_meV": 52, "hole_polaron_mass_m_e": 1.4, "mean_longitudinal_polar_phonon_meV": 31}, "ground_state": {"method": "r²SCAN", "program": "our DFT code", "energy_above_hull_meV_per_atom": 0, "magnetic_order_without_4f_moments": "none"}, "notes_on_the_results": {"notes": ["ε∞ is 7.13 and ε₀ is 15.1, and 1/ε∞ − 1/ε₀, as a mean over directions, is 0.0742. The longitudinal polar modes that screen most lie between 17 and 49 meV.", "Electrons, at a point near k = (0, 0, 0.34): the conductivity mass is 0.70, and α uses ⟨√m⟩² = 0.73. Summed over the polar modes, α is 1.35, and with a mean phonon of 31 meV the length √(ħ/2mω) is 12.9 Å. The polaron is bound by 42.7 meV, and its mass is 0.91. Another valley at K, 0.13 eV further from the gap, is left out.", "Holes, at a point near k = (0, 0, 0.31): the conductivity mass is 0.99, and α uses ⟨√m⟩² = 1.1. Summed over the polar modes, α is 1.67, and with a mean phonon of 31 meV the length √(ħ/2mω) is 10.7 Å. The polaron is bound by 52.4 meV, and its mass is 1.4. With the band's anisotropy, the coupling is taken to add to the polaron's mass as α = 1.84 would in a round band. By direction and band, the masses run from about 0.72 to 2.6 or more, so one mass stands for them only roughly."]}, "run_times": {"this_property": ["Our DFT code, r²SCAN DFPT Γ-point phonons, permittivity and Born charges with their ground state (24 atoms, 45 k-points, 288-point k-mesh for the field's response in a reduced basis): 33 min on 16 vCPUs (Intel Xeon).", "Our DFT code, r²SCAN single point with band energies, 5 runs (24 atoms, 36 k-points): from 12 s (bands at 19 k-points) to 33 s (bands at 64 k-points) on 16 vCPUs (Intel Xeon), summing to 1.7 min.", "Our DFT code, r²SCAN single point with band energies, 2 runs (24 atoms, 36 k-points, bands at 1 k-point): 15 to 23 s each on 4 vCPUs (Intel Xeon).", "Together these used 9.4 vCPU-hours."]}}